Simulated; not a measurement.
{"title": "Dissociative adsorption, on bare Ru(0001): WF₆ dissociates at its bond to F", "sort": "dissociative adsorption", "process": "Steps of this sort occur in chemical vapour and atomic layer deposition. These molecules and this surface are one of many combinations that were calculated for comparison, and need not be a working process.", "equation": "WF₆ → WF₅* + F*", "notation": "A star marks what is bound to the surface.", "surface": "bare Ru(0001)", "molecules": ["WF₆, tungsten hexafluoride"], "series": [{"series": "on several surfaces: WF₆ dissociates at its bond to F", "what_changes": "the surface", "here": "bare Ru(0001)"}, {"series": "on bare Ru(0001): MF₆ dissociates at its bond to F", "what_changes": "the central atom M", "here": "W"}, {"series": "on bare Ru(0001): WL₆ dissociates at its bond to L", "what_changes": "the ligand L", "here": "F"}, {"series": "on bare Ru(0001): WF₆ loses one F after another, the first as it arrives from the gas", "what_changes": "the number of ligands already lost", "here": 0}], "method": {"slab": "The slab was cut from the bulk crystal, with 4 atomic layers. The lowest 2 are held at the bulk's places. The cell has r²SCAN+rVV10's own lattice constants. For this record DFT relaxed all but the 32 held atoms of the slab's 64 (Ru₆₄), in a periodic cell of 10.79 by 10.79 Å at 120° (1.01 nm²) that is 22.5 Å high.", "dft": "Plane-wave PAW DFT in our DFT code, with a cutoff of 570 eV (around which the plane waves fade out), a 3×3 mesh of k-points shifted from Γ by 0.5 and 0.5 of a step, Gaussian smearing of 0.2 eV and a dipole correction. Each gas is one molecule in a box, at the same cutoff. Structures were converged on r²SCAN+rVV10's own forces, to 0.03 eV/Å unless a doubt says otherwise, by our optimiser, in which a learned potential only chooses the next point. Each energy is then a single point with a search for lower electronic states, magnetic ones included. The values in rev-vdW-DF2 and RPBE are such single points on r²SCAN+rVV10's structures, and not those methods' own minima or saddles. RPBE has no dispersion term, so can put a state that dispersion binds, as it does a large adsorbed molecule, far too high.", "search": "Paths were searched with the potential PET-MAD (PET-MAD-S 1.6, learned from r²SCAN without spin), with D3(BJ) added. From 8 choices of reacting atoms it relaxed 224 poses with the bonds half made, tried to climb from 32 of them to saddles, and drove the bonds from 20 other starts, and found 39 paths, repeats included. The choices were of these sorts: over one Ru atom; with the molecule's W brought to a Ru atom bonded to nine Ru, and its F to a Ru atom bonded to nine Ru; with only the ligand brought to a Ru atom bonded to nine Ru. A second learned potential made 178 further searches for saddles and relaxed 200 poses of the adsorbed gas. The path that is given began as the second potential's proposal. 10 of the lowest paths were then tried in DFT. The record gives one that runs downhill from the gas if there is one, and otherwise the lowest, preferring those without side reactions. Each saddle has a negative curvature in DFT, and was followed down on both sides. A lower path, or another reaction altogether, may exist. Any barrier between the gas and the path's start wasn't searched for in DFT.", "zero_point_terms": "They are harmonic, from the vibrations of 8 atoms at and around the reacting bonds, with all the others held. Each is for r²SCAN+rVV10's own states, and needn't suit a method whose value is between others.", "warnings": "The optimiser's points go through the program's interface for dynamics, which can warn of a trajectory's energy whenever the search jumps to an unrelated structure. A real change of electronic state at a given structure shows against its single point, and is then listed as a doubt."}, "known_errors": ["This sort of step missed our check against measurements. Against 10 barriers from the gas to the dissociation of H₂, CH₄ and NH₃ on elemental metals, derived from experiments, r²SCAN+rVV10 was off by 0.34 eV on average (55% of their mean size), and too low in 9. Of 24 differences over 0.3 eV between those cases, r²SCAN+rVV10 had the right sign in 24, and was off by 0.26 eV (35%) on average. Most of the references are for a rigid face, where ours relaxes. That of H₂ on Ru is on the way in from the gas, where ours is a later saddle. No precursor was checked.", "In 97 random steps of this kind, searched with one potential, a second search with twice the tries found a path more than 0.1 eV lower, or one with no barrier, in 16, where barriers averaged 0.9 eV. Three slower ones hadn't ended, and neither search can find a mechanism that wasn't among its routes.", "On our structures, mostly of non-metals, VASP's single points repeated 133 of r²SCAN+rVV10's barriers to 0.008 eV on average (1% of their mean size), and 159 reaction energies to 0.012 eV (1%). A finer k-mesh moved such values by under 0.01 eV on average (under 1%), and by 0.17 eV at most.", "Energies are electronic ones, extrapolated to no smearing, with no zero-point, thermal or entropy terms and no spin–orbit coupling. They hold for this slab and coverage, and the slab's size wasn't varied for this case."], "doubts": ["Some of these results are doubtful; see the notes after them."], "reacting_bonds": {"site_and_mechanism": "over one Ru atom", "bonds_to_break": ["W65–F66"], "pairs_that_the_search_drew_together": ["W65–Ru55", "F66–Ru55"]}, "outcome": "One saddle was found on the path.", "values": [{"quantity": "barrier, for a later part of the step", "definition": "The energy of the saddle less that of the adsorbed complex.", "eV": {"r²SCAN+rVV10": 0.03, "rev-vdW-DF2": 0.08, "RPBE": 0.2}, "agreement": "The slab's 2 methods with dispersion span 0.05 eV.", "zero_point_term_to_add_eV": {"r²SCAN+rVV10": -0.02}}, {"quantity": "saddle's energy from the gas, for a later part of the step", "definition": "The energy of the saddle less that of the reactants apart. It's negative where the saddle lies below the gas's level.", "eV": {"r²SCAN+rVV10": -1.26, "rev-vdW-DF2": -0.54, "RPBE": 1.15}, "agreement": "The slab's 2 methods with dispersion agree on the sign, and span 0.72 eV, or 57% of r²SCAN+rVV10's value. RPBE, without dispersion, has the opposite sign to r²SCAN+rVV10.", "zero_point_term_to_add_eV": {"r²SCAN+rVV10": -0.02}}, {"quantity": "reverse barrier, for a part of the step", "definition": "The energy of the saddle less that of the path's end.", "eV": {"r²SCAN+rVV10": 0.23, "rev-vdW-DF2": 0.23, "RPBE": 0.26}, "agreement": "The slab's 2 methods with dispersion span 0.00 eV, or 0% of r²SCAN+rVV10's value.", "zero_point_term_to_add_eV": {"r²SCAN+rVV10": 0.0}}, {"quantity": "largest rise", "definition": "Each method's own largest rise from one state to a later one, between the reactants and the products, among the states that it calculated. In r²SCAN+rVV10 it's from the adsorbed complex to the path's start.", "eV": {"r²SCAN+rVV10": 0.03, "rev-vdW-DF2": 0.08, "RPBE": 1.15}, "agreement": "The slab's 2 methods with dispersion span 0.05 eV."}, {"quantity": "adsorption energy", "definition": "The energy of the adsorbed complex less that of the reactants apart. It's negative where the gas binds, before it reacts. Only places near the reacting sites were searched.", "eV": {"r²SCAN+rVV10": -1.29, "rev-vdW-DF2": -0.62, "RPBE": 0.94}, "agreement": "The slab's 2 methods with dispersion agree on the sign, and span 0.67 eV, or 52% of r²SCAN+rVV10's value. RPBE, without dispersion, has the opposite sign to r²SCAN+rVV10.", "zero_point_term_to_add_eV": {"r²SCAN+rVV10": 0.0}}, {"quantity": "reaction energy", "definition": "The energy of the path's end less that of the reactants apart. It's negative where the step releases energy. The product is the minimum in which this path ends, and may not be the lowest.", "eV": {"r²SCAN+rVV10": -1.5, "rev-vdW-DF2": -0.77, "RPBE": 0.89}, "agreement": "The slab's 2 methods with dispersion agree on the sign, and span 0.73 eV, or 49% of r²SCAN+rVV10's value. RPBE, without dispersion, has the opposite sign to r²SCAN+rVV10.", "zero_point_term_to_add_eV": {"r²SCAN+rVV10": -0.02}}, {"quantity": "reaction energy to the lowest product found", "definition": "The same equation's energy, to the lowest product of a separate search over sites and conformers, which a learned potential proposed and DFT relaxed. No path to that product was calculated. This case's series take this value. Its route or site, before it relaxed: over one Ru atom. In it W65 is bonded to F67, F70, F68, F69, F71, Ru51, Ru55 and Ru56; F66 is bonded to Ru60, Ru59 and Ru64.", "eV": {"r²SCAN+rVV10": -1.63, "rev-vdW-DF2": -0.9, "RPBE": 0.73}, "agreement": "The slab's 2 methods with dispersion agree on the sign, and span 0.73 eV, or 45% of r²SCAN+rVV10's value. RPBE, without dispersion, has the opposite sign to r²SCAN+rVV10."}], "notes": ["No rate is given, since the barrier or the vibrations that were calculated don't support one."], "states": {"about": "All of these are r²SCAN+rVV10's, unless a key names another method. An atom's number is its place in the cell, and a bonded neighbour is any atom within about 1.3 times the sum of the covalent radii, which at a saddle can be a mere contact. Energies count from the surface before the step, with any arriving gas far away. An imaginary wavenumber is from DFT's curvature along a direction that the optimiser's model gave, so its size is a lower limit. Where a molecule has no bound empty level, its LUMO is a state of its box. A d band's centre is taken from 10 eV below the Fermi level to 5 eV above. The dipole is the whole cell's, and is positive where its positive end is on top.", "in_order": [{"state": "the surface before the step", "is": "a minimum", "bonded_neighbours_Å": {"Ru55": "9 Ru at 2.57 to 2.70"}, "bader_charges_e": {"Ru55": -0.06}, "work_function_eV": 5.15, "d_band_centres_from_the_fermi_level_eV": {"Ru55": -1.65}, "dipole_e_Å": 0.02}, {"state": "the arriving gas", "is": "a molecule of WF₆", "lengths_Å": {"W65–F66": 1.84}, "bonded_neighbours_Å": {"W65": "F71 1.84, F70 1.84, F69 1.84, F66 1.84, F67 1.84, F68 1.84", "F66": "W65 1.84"}, "bader_charges_e": {"W65": 3.51, "F66": -0.58}, "homo_lumo_gap_eV": {"r²SCAN+rVV10": 5.94}}, {"state": "the adsorbed complex", "is": "a minimum off the path, the lowest that was found with the gas whole, which may lie at another site", "energy_eV": -1.29, "lengths_Å": {"W65–F66": 1.88, "W65–Ru51": 2.42, "F68–Ru62": 2.07}, "bonded_neighbours_Å": {"Ru51": "W65 2.42, 9 Ru at 2.56 to 2.76", "Ru62": "F68 2.07, 9 Ru at 2.56 to 2.72", "W65": "F67 1.86, F66 1.88, F70 1.97, F71 1.99, F68 2.09, F69 2.14, Ru51 2.42, Ru63 3.18", "F66": "W65 1.88", "F68": "Ru62 2.07, W65 2.09"}, "bader_charges_e": {"Ru51": -0.22, "Ru62": 0.22, "W65": 2.76, "F66": -0.58, "F68": -0.66, "sum over the atoms from the gas": -1.1}, "work_function_eV": 6.04, "dipole_e_Å": -0.5, "other_bonds_since_the_reactants": "Ru50–F69, Ru51–W65, Ru52–F71, Ru62–F68, Ru63–W65 and Ru63–F70 formed"}, {"state": "the path's start", "is": "a minimum", "energy_eV": -1.26, "lengths_Å": {"W65–F66": 2.31, "W65–Ru55": 2.36, "F66–Ru55": 2.62}, "other_bonds_since_the_reactants": "Ru50–F71, Ru51–W65, Ru51–F70, Ru54–F66, Ru56–W65, Ru56–F67, Ru59–F66 and Ru60–F68 formed"}, {"state": "the saddle", "is": "a saddle", "energy_eV": -1.26, "lengths_Å": {"W65–F66": 2.36, "W65–Ru55": 2.37, "F66–Ru55": 2.63}, "imaginary_wavenumber_per_cm": 27, "bonded_neighbours_Å": {"Ru55": "W65 2.37, 9 Ru at 2.51 to 2.76", "W65": "F69 1.87, F70 1.96, F67 1.96, F71 1.99, F68 1.99, F66 2.36, Ru55 2.37, Ru56 3.14, Ru51 3.14", "F66": "Ru59 2.31, Ru54 2.31, W65 2.36"}, "bader_charges_e": {"Ru55": -0.15, "W65": 2.65, "F66": -0.68, "sum over the atoms from the gas": -1.26}, "work_function_eV": 5.82, "dipole_e_Å": -0.38, "other_bonds_since_the_reactants": "Ru50–F71, Ru51–W65, Ru51–F70, Ru54–F66, Ru56–W65, Ru56–F67, Ru59–F66 and Ru60–F68 formed"}, {"state": "the path's end", "is": "a minimum", "energy_eV": -1.5, "lengths_Å": {"W65–F66": 3.84, "W65–Ru55": 2.31, "F66–Ru55": 3.51}, "bonded_neighbours_Å": {"Ru55": "W65 2.31, 9 Ru at 2.59 to 2.79", "W65": "F69 1.84, F70 1.97, F67 1.97, F68 2.03, F71 2.03, Ru55 2.31, Ru56 3.10, Ru51 3.10", "F66": "Ru58 2.22, Ru59 2.25, Ru54 2.25"}, "bader_charges_e": {"Ru55": -0.19, "W65": 2.44, "F66": -0.66, "sum over the atoms from the gas": -1.5}, "work_function_eV": 5.56, "dipole_e_Å": -0.24, "other_bonds_since_the_reactants": "Ru50–F71, Ru51–W65, Ru51–F70, Ru54–F66, Ru56–W65, Ru56–F67, Ru58–F66, Ru59–F66 and 1 more formed"}]}, "structures": {"about": "Positions in Å of the reacting groups and the atoms that hold them, with the vacuum along +z. The slab is periodic in its plane, so two bonded atoms may be printed a cell apart. The minima and saddles are r²SCAN+rVV10's.", "the path's start": "Ru50 0.01 3.11 12.35; Ru51 -1.40 5.45 12.34; Ru54 2.72 3.15 12.31; Ru55 1.35 5.45 12.18; Ru56 -0.03 7.84 12.34; Ru58 5.42 3.10 12.30; Ru59 4.03 5.42 12.31; Ru60 2.70 7.78 12.35; W65 0.88 5.72 14.48; F66 2.85 4.58 14.15; F67 0.09 7.51 14.54; F68 2.39 7.03 14.49; F69 1.55 5.34 16.19; F70 -1.07 5.51 14.54; F71 0.50 3.76 14.49", "the saddle": "Ru50 0.01 3.11 12.35; Ru51 -1.41 5.45 12.34; Ru54 2.72 3.15 12.31; Ru55 1.35 5.45 12.19; Ru56 -0.03 7.84 12.34; Ru58 5.42 3.10 12.30; Ru59 4.03 5.42 12.31; Ru60 2.70 7.78 12.35; W65 0.87 5.73 14.49; F66 2.88 4.57 14.13; F67 0.08 7.52 14.54; F68 2.38 7.03 14.49; F69 1.56 5.33 16.18; F70 -1.08 5.52 14.54; F71 0.50 3.77 14.50", "the path's end": "Ru50 0.00 3.11 12.35; Ru51 -1.41 5.45 12.32; Ru54 2.73 3.13 12.29; Ru55 1.38 5.43 12.29; Ru56 -0.03 7.84 12.32; Ru58 5.39 3.12 12.32; Ru59 4.05 5.42 12.29; Ru60 2.70 7.78 12.35; W65 0.78 5.78 14.50; F66 4.06 3.88 13.93; F67 -0.01 7.59 14.52; F68 2.31 7.12 14.49; F69 1.92 5.12 15.78; F70 -1.18 5.56 14.52; F71 0.38 3.78 14.49"}, "notes_on_the_results": {"doubts": ["At the path's start W65–F66 parted already. No saddle was located for that, and one may lie higher."]}, "run_times": ["search for the step's paths with the learned potential PET-MAD and D3(BJ) (71 atoms): 3,721 s on 16 vCPUs (AMD EPYC).", "first guesses at the step's saddles with the learned potential PET-MAD and D3(BJ) (71 atoms): 375 s on 16 vCPUs (AMD EPYC).", "searches for saddles and their ends with a learned potential, and not DFT, 3 runs (71 atoms): 33 to 520 s each on one shared H100.", "turning groups about their bonds, with no energies: 2 s on 4 vCPUs (AMD EPYC).", "relaxations with a learned potential, and not DFT, 2 runs (71 atoms): 18 to 62 s each on one shared H100.", "checks of the proposed structures with the learned potential PET-MAD and D3(BJ), 2 runs (71 atoms): 24 to 124 s each on 8 vCPUs (AMD EPYC).", "r²SCAN+rVV10 relaxation in our DFT code, with the learned potential PET-MAD choosing the steps, 10 runs (64 to 71 atoms): 130 to 1,877 s each on 16 vCPUs (AMD EPYC, Intel Xeon).", "r²SCAN+rVV10 single point in our DFT code, with a search for lower electronic states, 13 runs (64 to 71 atoms): 662 to 1,937 s each on 16 vCPUs (AMD EPYC).", "r²SCAN+rVV10 relaxation of a molecule in our DFT code, with the learned potential PET-MAD choosing the steps (7 atoms): 19 s on 8 vCPUs (AMD EPYC).", "r²SCAN+rVV10 single point of a molecule in our DFT code, with a search for lower electronic states (7 atoms): 31 s on 8 vCPUs (AMD EPYC).", "r²SCAN+rVV10 search for saddles and their ends in our DFT code, with the learned potential PET-MAD choosing the steps (71 atoms): 10,224 s on 16 vCPUs (Intel Xeon).", "search for the lowest product with the learned potential PET-MAD and D3(BJ) (71 atoms): 310 s on 16 vCPUs (Intel Xeon).", "rev-vdW-DF2 single point in our DFT code, with a search for lower electronic states, 2 runs (64 to 71 atoms): 293 to 467 s each on 16 vCPUs (AMD EPYC, Intel Xeon).", "RPBE single point in our DFT code, with a search for lower electronic states, 2 runs (64 to 71 atoms): 507 to 527 s each on 16 vCPUs (AMD EPYC, Intel Xeon).", "rev-vdW-DF2 single point of a molecule in our DFT code, with a search for lower electronic states (7 atoms): 14 s on 8 vCPUs (AMD EPYC).", "RPBE single point of a molecule in our DFT code, with a search for lower electronic states (7 atoms): 11 s on 8 vCPUs (AMD EPYC).", "rev-vdW-DF2 single points on 3 structures in our DFT code, with a search for lower electronic states (71 atoms): 2,373 s on 16 vCPUs (AMD EPYC).", "RPBE single points on 3 structures in our DFT code, with a search for lower electronic states (71 atoms): 1,462 s on 16 vCPUs (AMD EPYC).", "r²SCAN+rVV10 force constants by finite differences in our DFT code, 4 runs (64 to 71 atoms): 292 to 2,337 s each on 16 vCPUs (AMD EPYC).", "r²SCAN+rVV10 force constants by finite differences in our DFT code (7 atoms): 131 s on 8 vCPUs (AMD EPYC)."]}